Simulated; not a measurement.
{"formula": "Li2Pb3NpSe6", "space_group": "C2/m", "property": "magnetic ground state among collinear orders", "method": {"name": "r²SCAN+rVV10", "program": "dft", "known_error": "On compounds of Ce, Yb and the actinides in our tests, it told rightly whether a magnet has a net moment or is an antiferromagnet in 29 of 41, and gave moments to 30 of 43 that have no magnetic order."}, "notes": ["The moments are spins alone, and a site's is that within a sphere whose radius is about 0.4 of its atom's shortest bond.", "A label such as Se2 counts that element's sites, in the structure's order.", "The values with spin–orbit coupling rest on a further run, with no atom moved and the spins started along c. All the others leave it out. A small change in an actinide's spin doesn't show that the coupling matters little.", "A partly filled 5f shell has several states in r²SCAN, and a calculation can end in one that is up to 0.1 eV per atom above the lowest, with another gap and another ranking of the magnetic orders.", "The moments on neptunium are the spins alone, without the orbital moment, which opposes the spin and is usually as large or larger. The real moments on neptunium, and their order, may be quite different, or they may vanish.", "The fillings of the 5f orbitals in these states weren't compared, so some of the difference between them may not be a coupling of the spins.", "r²SCAN puts the filled 5f levels of neptunium too high and the empty ones too low, so the real gap may be much wider than r²SCAN's.", "With spin–orbit coupling a gap in r²SCAN+rVV10 is usually too narrow, so it needn't be nearer the real one than the gap without."], "caution": "Some of these results are doubtful; see the notes after them.", "values": {"magnetic_order": "antiferromagnetic", "kind_of_order_is_decided_in_this_method": true, "net_moment_μB_per_formula_unit": 0.0, "site_moments_μB": {"Np": [3.09, -3.09], "Se2": [0.04, -0.04]}, "with_spin_orbit": {"sizes_of_spin_moments_μB": {"Np": 2.92}}, "without_it_on_the_same_k_points": {"sizes_of_spin_moments_μB": {"Np": 3.09}}, "list_of_orders": [{"order": "the ground state's order (spins opposed in half of the Np–Np pairs at 7.17 Å, all at 7.20 Å and none at 7.33 Å)", "energy_meV_per_magnetic_atom": -152}, {"order": "spins opposed in half of the Np–Np pairs at 7.17 Å, all at 7.20 Å and all at 7.33 Å", "energy_meV_per_magnetic_atom": -150}, {"order": "spins opposed in all of the Np–Np pairs at 7.17 Å, none at 7.20 Å and all at 7.33 Å", "energy_meV_per_magnetic_atom": -3.3}, {"order": "spins opposed in none of the Np–Np pairs at 7.17 Å, none at 7.20 Å and all at 7.33 Å", "energy_meV_per_magnetic_atom": -1.8}, {"order": "parallel spins", "energy_meV_per_magnetic_atom": 0}]}, "structure": {"cell": {"a": 7.171, "b": 12.419, "c": 7.353, "beta": 108.43}, "sites": [["Li", "4g", 0, 0.173, 0], ["Pb", "2c", 0, 0, 0.5], ["Pb", "4h", 0, 0.3339, 0.5], ["Np", "2b", 0, 0.5, 0], ["Se", "4i", 0.253, 0, 0.236], ["Se", "8j", 0.2398, 0.3373, 0.2218]], "relaxed_in": "r²SCAN+rVV10", "starting_structure": "a calculated one from the Alexandria database"}, "ground_state": {"method": "r²SCAN+rVV10", "program": "dft", "energy_above_hull_meV_per_atom": 17}, "notes_on_the_results": {"notes": ["By their coarse meshes of k-points, the list's energies can be several meV off.", "Spins are opposed in 2/3 of the Np–Np pairs at 7.17 Å and in none at 7.35 Å. The spins form alternating (110) layers, 6.0 Å apart. With its spins parallel, the net moment is 3.00 μB per formula unit, which counts the spin outside the spheres too.", "This is the lowest state found from six collinear starts. The list's distances and energies, per Np, are from rougher runs with fewer k-points, on the structure relaxed from parallel spins. With the two compared states relaxed and with the full k-points, this state lies 154 meV per Np below parallel spins. The list leaves out further states, from −1.1 up.", "The ground state's band edges weren't searched for again with spin–orbit coupling, so its gap with that may be too wide."]}}